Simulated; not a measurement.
{"formula": "Sn3GeTe4", "space_group": "R3m", "property": "vacancy", "of": {"defect": "Sn vacancy", "charge": 0}, "method": {"name": "r²SCAN+rVV10 supercell, relaxed in a fixed cell", "program": "dft", "known_error": "In 25 pure metals the vacancy's energy was 0.3 eV from the measured one on average and up to 1.1 eV off, and five vacancies other than O's in compounds with a gap were 0.2 to 1.1 eV too low; no alloy or metallic compound was checked, and of magnetic compounds only two oxides, whose O vacancies were 0.3 and 0.9 eV too high."}, "notes": ["Only the neutral defect was calculated, though in a crystal with a gap a charged one may cost less.", "The values leave out spin–orbit coupling.", "The remaining notes are on the crystal's structure and ground state.", "The ground state's two gaps alone don't show whether spin–orbit coupling has inverted the bands.", "With spin–orbit coupling a gap in r²SCAN+rVV10 is usually too narrow, unless the bands are inverted, so it needn't be nearer the real one than the gap without."], "caution": "The crystal's structure or ground state is in some doubt; see the notes after the results.", "structure": {"cell": {"a": 8.819, "c": 11.111}, "sites": [["Sn", "9b", 0.1669, 0.8331, 0], ["Ge", "3a", 0, 0, 0.6442], ["Te", "3a", 0, 0, 0.1822], ["Te", "9b", 0.1613, 0.8387, 0.518]], "relaxed_in": "r²SCAN+rVV10", "starting_structure": "an ordered model of a disordered alloy, made by putting other elements into a structure from the Materials Project or the Crystallography Open Database and relaxing it with the learned potential PET-OMat"}, "values": {"formation_energy_with_its_atom_put_in_its_element_eV": null, "element_as": null, "change_of_net_moment_muB": null}, "ground_state": {"method": "r²SCAN+rVV10", "program": "dft", "energy_above_hull_meV_per_atom": 19, "magnetic_order": "none"}, "notes_on_the_results": {"notes": ["Its energy isn't settled. The electrons or holes that it frees crowd the bands of so small a supercell, which can make its energy far too high. In a supercell of 64 atoms that repeats every 12.6 Å, the calculation gave 0.11 eV for the vacancy, against grey Sn (space group Fd-3m). That is after 0.67 eV was taken off, by an estimate, for electrons or holes that crowd the bands. A lone vacancy's energy in this crystal may be very different, so nothing here counts as a value. A learned potential (PET-OMat) gave DFT its first guess. Four further starting structures for DFT had a new bond between two of the vacancy's anions. Those gave no clearly lower form.", "The remaining notes are on the crystal's structure and ground state.", "In r²SCAN+rVV10, a gap as narrow as this crystal's is often half the real one, or less."]}, "run_times": {"this_property": ["The learned potential PET-OMat, relaxations of a supercell with a vacancy (63 atoms, 1 defect position): 51 s on 16 vCPUs (AMD EPYC).", "r²SCAN+rVV10 relaxation in a fixed cell, 6 runs (9 k-points): from 57 s (63 atoms, 4 steps) to 2.8 min (63 atoms, 8 steps) on 16 vCPUs (AMD EPYC), summing to 11 min.", "r²SCAN+rVV10 single point, 11 runs (63 atoms): from 71 s to 2.2 min (both of those: 9 k-points, spin-polarised) on 16 vCPUs (AMD EPYC), summing to 18 min.", "r²SCAN+rVV10 single point, 3 runs: from 7 s (8 atoms, 72 k-points) to 93 s (63 atoms, 9 k-points) on 4 vCPUs (AMD EPYC), summing to 2.0 min.", "Together these used 8.2 vCPU-hours.", "Its runs, timed or not, include those on the perfect crystal, but not any shared ones behind its element's energy."]}}